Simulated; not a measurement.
{"formula": "LuP3O9", "space_group": "Cc", "property": "relaxed structure and formation energy", "method": {"name": "r²SCAN", "program": "dft", "known_error": "On oxides and halides in our tests, it missed measured formation enthalpies by 0.07 eV per atom and volumes by 1% on average. Its competing phases and elements may have used any of our builds. Put on one zero, their energies agreed within 0.13 meV per atom in nine of ten, but about one magnetic run in fifty ended in another state."}, "notes": ["The hull is built from a list of measured and predicted phases of these elements, in the same method. Most of those were relaxed by a learned potential and then loosely by DFT, which in a few left the potential's cell as it was.", "A label such as Lu1 counts that element's sites, in the structure's order.", "The formation energy is relative to hcp Lu (ferromagnetic in r²SCAN, unlike the real metal; the moments lower that metal by about 25 meV per Lu atom), black P (measured enthalpies usually start from red P or else from white P, which lies higher) and O₂ molecules.", "A real form can lie above another if it is made at high pressure or temperature. DFT can also misrank two forms, as r²SCAN puts rutile above anatase, and hcp Co above bcc.", "The gap in r²SCAN is typically 20 to 30% too narrow, by our tests."], "structure": {"cell": {"a": 13.973, "b": 20.048, "c": 9.985, "beta": 127.2}, "sites": [["Lu", "4a", 0, 0.0771, 0], ["Lu", "4a", 0.0012, 0.4103, 0.9981], ["Lu", "4a", 0.4836, 0.2567, 0.9607], ["P", "4a", 0.1416, 0.1358, 0.8226], ["P", "4a", 0.1419, 0.1968, 0.3082], ["P", "4a", 0.1519, 0.4709, 0.8345], ["P", "4a", 0.226, 0.3618, 0.701], ["P", "4a", 0.2552, 0.307, 0.2568], ["P", "4a", 0.2618, 0.0283, 0.7744], ["P", "4a", 0.3361, 0.1367, 0.6443], ["P", "4a", 0.3442, 0.2002, 0.1424], ["P", "4a", 0.3492, 0.4682, 0.6607], ["O", "4a", 0.0409, 0.2241, 0.303], ["O", "4a", 0.0554, 0.102, 0.8414], ["O", "4a", 0.0629, 0.459, 0.8678], ["O", "4a", 0.0923, 0.1683, 0.6587], ["O", "4a", 0.1114, 0.162, 0.1551], ["O", "4a", 0.1265, 0.475, 0.2152], ["O", "4a", 0.1343, 0.3287, 0.1069], ["O", "4a", 0.1316, 0.3149, 0.5751], ["O", "4a", 0.1433, 0.0023, 0.1428], ["O", "4a", 0.1704, 0.4019, 0.7759], ["O", "4a", 0.2135, 0.1465, 0.4616], ["O", "4a", 0.215, 0.1897, 0.9676], ["O", "4a", 0.2411, 0.2528, 0.3618], ["O", "4a", 0.2469, 0.0854, 0.8718], ["O", "4a", 0.244, 0.4154, 0.5993], ["O", "4a", 0.2818, 0.48, 0.0095], ["O", "4a", 0.3106, 0.0656, 0.6861], ["O", "4a", 0.3231, 0.2694, 0.1967], ["O", "4a", 0.3404, 0.3585, 0.3768], ["O", "4a", 0.3448, 0.3344, 0.842], ["O", "4a", 0.3491, 0.188, 0.7621], ["O", "4a", 0.3599, 0.0156, 0.4058], ["O", "4a", 0.372, 0.1475, 0.2662], ["O", "4a", 0.3815, 0.499, 0.3167], ["O", "4a", 0.4365, 0.13, 0.6322], ["O", "4a", 0.4341, 0.2124, 0.1111], ["O", "4a", 0.4495, 0.4385, 0.6675]], "relaxed_in": "r²SCAN", "before_relaxation": {"source": "a measured one from the Crystallography Open Database", "space_group": "Cc", "cell": {"a": 13.972, "b": 20.018, "c": 9.956, "beta": 127.35}, "sites": [["Lu", "4a", 0, 0.0777, 0], ["Lu", "4a", 0.0013, 0.4118, 0.9972], ["Lu", "4a", 0.4844, 0.2557, 0.9621], ["P", "4a", 0.1405, 0.1359, 0.8231], ["P", "4a", 0.1415, 0.1976, 0.3065], ["P", "4a", 0.1551, 0.4691, 0.8402], ["P", "4a", 0.2291, 0.3624, 0.7062], ["P", "4a", 0.2551, 0.3084, 0.2554], ["P", "4a", 0.2616, 0.0286, 0.7726], ["P", "4a", 0.3353, 0.1367, 0.6426], ["P", "4a", 0.3434, 0.199, 0.1456], ["P", "4a", 0.3497, 0.4658, 0.6609], ["O", "4a", 0.0423, 0.2265, 0.3014], ["O", "4a", 0.0587, 0.102, 0.8456], ["O", "4a", 0.0691, 0.457, 0.8756], ["O", "4a", 0.093, 0.1688, 0.6612], ["O", "4a", 0.1141, 0.1635, 0.1557], ["O", "4a", 0.125, 0.4791, 0.2166], ["O", "4a", 0.1334, 0.3293, 0.1151], ["O", "4a", 0.1355, 0.3161, 0.5828], ["O", "4a", 0.1441, 0.0037, 0.1512], ["O", "4a", 0.177, 0.4029, 0.7856], ["O", "4a", 0.2142, 0.1491, 0.4636], ["O", "4a", 0.215, 0.1881, 0.9718], ["O", "4a", 0.2357, 0.2554, 0.3546], ["O", "4a", 0.2423, 0.0852, 0.8648], ["O", "4a", 0.2433, 0.4149, 0.5966], ["O", "4a", 0.2821, 0.4804, 0.0168], ["O", "4a", 0.3018, 0.0657, 0.6736], ["O", "4a", 0.3208, 0.2696, 0.1929], ["O", "4a", 0.3403, 0.3593, 0.3721], ["O", "4a", 0.3418, 0.3325, 0.8479], ["O", "4a", 0.3533, 0.1871, 0.7616], ["O", "4a", 0.3678, 0.0097, 0.4069], ["O", "4a", 0.37, 0.1469, 0.2667], ["O", "4a", 0.3882, 0.4995, 0.317], ["O", "4a", 0.4328, 0.1283, 0.6286], ["O", "4a", 0.436, 0.2129, 0.1236], ["O", "4a", 0.45, 0.4386, 0.6666]]}}, "values": {"formation_energy_eV_per_atom": -2.712, "energy_above_hull_meV_per_atom": 7, "cohesive_energy_eV_per_atom": 5.79, "band_gap_eV": 6.34, "gap_is_direct": true, "least_direct_gap_eV": 6.34, "density_g_per_cm3": 3.68, "volume_Å3_per_atom": 14.28, "magnetic_order": "none", "dimensions_of_bonding": 3, "is_polar": true, "nearest_neighbours_Å": {"P–O": 1.48, "Lu–O": 2.17}, "neighbours": {"Lu1, Lu2 and Lu3": "6 O at 2.17 to 2.21 Å [LuO₆ octahedron, angles 80 to 100°]", "P1, P2, P3, P4, P5, P6, P7, P8 and P9": "4 O at 1.48 to 1.60 Å", "O1, O2, O3, O4, O5, O6, O7, O8, O9, O19, O20, O21, O22, O23, O24, O25, O26 and O27": "1 P at 1.48 to 1.49 Å and 1 Lu at 2.17 to 2.21 Å", "O10, O11, O12, O13, O14, O15, O16, O17 and O18": "2 P at 1.58 to 1.60 Å (131 to 149° apart)"}, "lowest_mixture_of_other_formulas": [{"formula": "LuP5O14", "space_group": "C2/c", "share_of_atoms": 0.513, "formation_energy_eV_per_atom": -2.523, "structure_is_from": "the Materials Project"}, {"formula": "Lu2P4O13", "space_group": "C222_1", "share_of_atoms": 0.487, "formation_energy_eV_per_atom": -2.88, "structure_is_by_analogy": true}], "energy_above_that_mixture_meV_per_atom": -16}, "measured": ["Measured at an unlisted temperature: a = 13.972 Å, b = 20.018 Å, c = 9.956 Å and β = 127.35° (Höppe and Sedlmaier, Inorganic Chemistry, 2007; COD 4307096). The relaxed volume is 0.7% larger. In the measured cell, the relaxed fractional coordinates put every atom within 0.16 Å of its measured place.", "Measured: volume 14.19 Å³/atom (293 K, diffraction)."], "notes_on_the_results": {"notes": ["DFT reaches this structure both by itself and after a learned potential has taken the relaxation's first steps. No distortion of lower symmetry was looked for, except any that an order of spins or orbitals brings, so the crystal may be unstable against one.", "Through its 6 O, each Lu shares corners with 6 P. Through its 4 O, each P shares corners with 2 Lu and 2 P (P–O–P 131 to 149°).", "The crystal lies 7 meV per atom above another structure of this formula, one from the Materials Project in space group P2_1/m. That structure has a formation energy of −2.719 eV per atom and 14.0 Å³ per atom, and is listed with 52 atoms in its primitive cell. On its own mesh of k-points, that structure's gap is 6.6 eV in r²SCAN.", "The relaxed crystal is itself among the listed phases, one from the Materials Project, and the Materials Project or the COD lists a sample in its space group.", "No moments survive from a start with parallel spins.", "The band gap is direct, at Γ."]}, "run_times": {"relaxation_and_ground_state": ["The learned potential PET-MAD, first guess at the structure, which DFT may not use (78 atoms): 38 s on 4 vCPUs (Intel Xeon).", "r²SCAN single point, 3 runs (78 atoms): from 50 s (12 k-points, spin-polarised) to 65 s (36 k-points) on 16 vCPUs (Intel Xeon), summing to 2.8 min.", "r²SCAN relaxation, 2 runs (78 atoms): 34 s (6 k-points, 6 steps) and 70 s (12 k-points, 5 steps) on 16 vCPUs (Intel Xeon).", "r²SCAN single point with band energies, 2 runs (78 atoms, 12 k-points): 46 s (bands at 5 k-points) and 2.2 min (bands at 35 k-points) on 16 vCPUs (Intel Xeon).", "Together these used 2.0 vCPU-hours."]}}